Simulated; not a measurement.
{"formula": "Li4RhNbO6", "space_group": "C2", "property": "electric field gradients and quadrupole couplings", "method": {"name": "r²SCAN", "program": "dft", "known_error": "In our tests on 74 crystals, 83 quadrupole couplings of various elements lay typically 10% from the measured ones, and within 25% four times in five, though small ones can be far off."}, "notes": ["The gradients are for atoms at rest. Vzz is the tensor's principal value of largest size. A coupling is the size of eQVzz/h, for the isotope's tabulated quadrupole moment Q (Stone, IAEA, INDC(NDS)-0833, 2021). A site's number counts its element's sites in the structure's order.", "The remaining notes are on the crystal's structure and ground state.", "In our tests on compounds of Rh, Ir, Pd, Pt or Au with oxygen or a halogen, the gap in r²SCAN was typically 30 to 50% narrower than HSE06's, which may itself be too wide."], "structure": {"cell": {"a": 5.071, "b": 8.793, "c": 5.157, "beta": 108.88}, "sites": [["Li", "2a", 0, 0, 0], ["Li", "2a", 0, 0.3152, 0], ["Li", "2a", 0, 0.6741, 0], ["Li", "2b", 0, 0.1616, 0.5], ["Rh", "2b", 0, 0.8291, 0.5], ["Nb", "2b", 0, 0.4955, 0.5], ["O", "4c", 0.2371, 0.6579, 0.739], ["O", "4c", 0.2429, 0.336, 0.7383], ["O", "4c", 0.2447, 0.4938, 0.2642]], "relaxed_in": "r²SCAN", "starting_structure": "a calculated one from the Open Quantum Materials Database"}, "values": {"sites": {"Li1": {"Vzz_1e21_V_per_m2": 0.048, "asymmetry": 0.01, "isotope": "7Li", "quadrupole_coupling_size_MHz": 0.047, "highest_NQR_line_MHz": 0.023}, "Li2": {"Vzz_1e21_V_per_m2": 0.048, "asymmetry": 0.48, "isotope": "7Li", "quadrupole_coupling_size_MHz": 0.046, "highest_NQR_line_MHz": 0.024}, "Li3": {"Vzz_1e21_V_per_m2": -0.068, "asymmetry": 0.0, "isotope": "7Li", "quadrupole_coupling_size_MHz": 0.065, "highest_NQR_line_MHz": 0.033}, "Li4": {"Vzz_1e21_V_per_m2": -0.079, "asymmetry": 0.04, "isotope": "7Li", "quadrupole_coupling_size_MHz": 0.077, "highest_NQR_line_MHz": 0.038}, "Rh": {"Vzz_1e21_V_per_m2": -2.51, "asymmetry": 0.04}, "Nb": {"Vzz_1e21_V_per_m2": -1.72, "asymmetry": 0.76, "Vzz_axis": "at 29° to its shortest bond (to O)", "isotope": "93Nb", "quadrupole_coupling_size_MHz": 13.3, "highest_NQR_line_MHz": 2.11}, "O1": {"Vzz_1e21_V_per_m2": 8.21, "asymmetry": 0.04, "isotope": "17O", "quadrupole_coupling_size_MHz": 5.08, "highest_NQR_line_MHz": 1.52}, "O2": {"Vzz_1e21_V_per_m2": 8.21, "asymmetry": 0.02, "isotope": "17O", "quadrupole_coupling_size_MHz": 5.08, "highest_NQR_line_MHz": 1.52}, "O3": {"Vzz_1e21_V_per_m2": 8.6, "asymmetry": 0.05, "isotope": "17O", "quadrupole_coupling_size_MHz": 5.32, "highest_NQR_line_MHz": 1.6}}}, "ground_state": {"method": "r²SCAN", "program": "dft", "energy_above_hull_meV_per_atom": 14, "magnetic_order": "none"}, "notes_on_the_results": {"notes": ["By Löwdin's projections, Nb's d orbitals hold 3.15 electrons, and dxy + dx²−y² − (dxz + dyz)/2 − dz² is −0.02, with z along the axis of Vzz. These counts move charge from anions to cations, so they compare only between sites with like neighbours, and to about 0.03 electron. A positive imbalance makes Vzz more positive, but uneven p orbitals, which aren't counted, often outweigh it."]}, "run_times": {"this_property": ["r²SCAN single point with electric field gradients (12 atoms, 360 k-points): 44 s on 4 vCPUs (Intel Xeon).", "r²SCAN single point (12 atoms, 360 k-points): 57 s on 4 vCPUs (Intel Xeon).", "Together these used 6.7 vCPU-minutes."]}}